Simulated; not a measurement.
{"series": "Cr through sheets with a six-atom hole (one ring)", "what_changes": "the sheet", "about": "These values are gathered from the members' own records, and the series may have further members that aren't given here. A pair of members is compared in the methods that have both. The methods disagree on it if two put it in opposite orders, each by more than any stated margin, and it's otherwise too close to tell if one is within that margin. Signs are counted likewise. A percentage is null where the mean size is within the margin. Agreement between methods doesn't show that they're right.", "quantities": [{"quantity": "the barrier for one neutral atom to pass through, from where it lands on the upper face (0 where it falls into the opening; a low one can hide a deep trap, as it leaves out the energy to get away), in eV", "methods_and_checks": ["Plane-wave PAW DFT in our DFT code, on a neutral, free-standing sheet. r²SCAN+rVV10 (in TaS₂ and NbS₂, rev-vdW-DF2) relaxed the minima and paths, which the learned potential PET-MAD-S 1.6 proposed, and the other functionals are single points at its structures. The barriers are unchecked, as we found no measured one for a metal's passage through a known opening. Against related measurements, mostly on supported sheets or bulk crystals, r²SCAN+rVV10 missed two of our marks. Taking a top under the free atom's energy plus 0.3 eV as passable, it gave 4 of 5 reported outcomes (3 of them inferred with DFT's help), but not the only one that was blocked, Au at bilayer silica. For K on graphene it gave a binding 46% (0.46 eV) stronger, and a height just over 7% lower, than those on graphite, against marks of 25% and 7%. It met our marks on 6 bond lengths in graphene's holes (1.2% off on average; 4 are EXAFS fits of N-doped carbon powders) and on adatoms' sites and magnetism (5 of 6 right, but not Co's site). The search can miss a lower path or minimum. A second one, with other random starts and twice the effort, moved 5 of 58 random cases' barriers by over 0.1 eV: one down by 0.4 eV (53%), and four up by 8 to 14%. Another learned potential led DFT to a barrier over 0.1 eV lower in 2 of 27 (by 4 to 5%), and to such a deeper minimum in 1 of 28 (by 7% of its binding). Cells about twice as large moved 10 barriers by 0.05 eV on average (1.5% of their mean, but 45% of the smallest), and their binding energies by up to 7%, though the cases that depend most on the k-mesh weren't among them. In 4 cases VASP, on the same structures, differed by up to 0.02 eV in the barrier (at most 8%) and up to 0.13 eV in the binding energy (29% of that one)."], "members": [{"member": "graphene", "note": "From above the atom relaxes as far as it does from below, so no barrier was found on the way in. What holds it back is the depth of its minimum. In r²SCAN+rVV10 the opening holds the atom 5.6 eV more tightly than the perfect sheet does, so getting away costs more than passing.", "r²SCAN+rVV10": 0.0}, {"member": "monolayer h-BN", "note": "From above the atom relaxes as far as it does from below, so no barrier was found on the way in. What holds it back is the depth of its minimum. In r²SCAN+rVV10 the opening holds the atom 4.4 eV more tightly than the perfect sheet does, so getting away costs more than passing.", "r²SCAN+rVV10": 0.0}]}, {"quantity": "the atom's binding energy in the deepest minimum that was found at the opening with the sheet's atoms in their places, from the free atom (positive where it binds), in eV", "methods_and_checks": ["Plane-wave PAW DFT in our DFT code, on a neutral, free-standing sheet. r²SCAN+rVV10 (in TaS₂ and NbS₂, rev-vdW-DF2) relaxed the minima and paths, which the learned potential PET-MAD-S 1.6 proposed, and the other functionals are single points at its structures. The barriers are unchecked, as we found no measured one for a metal's passage through a known opening. Against related measurements, mostly on supported sheets or bulk crystals, r²SCAN+rVV10 missed two of our marks. Taking a top under the free atom's energy plus 0.3 eV as passable, it gave 4 of 5 reported outcomes (3 of them inferred with DFT's help), but not the only one that was blocked, Au at bilayer silica. For K on graphene it gave a binding 46% (0.46 eV) stronger, and a height just over 7% lower, than those on graphite, against marks of 25% and 7%. It met our marks on 6 bond lengths in graphene's holes (1.2% off on average; 4 are EXAFS fits of N-doped carbon powders) and on adatoms' sites and magnetism (5 of 6 right, but not Co's site). The search can miss a lower path or minimum. A second one, with other random starts and twice the effort, moved 5 of 58 random cases' barriers by over 0.1 eV: one down by 0.4 eV (53%), and four up by 8 to 14%. Another learned potential led DFT to a barrier over 0.1 eV lower in 2 of 27 (by 4 to 5%), and to such a deeper minimum in 1 of 28 (by 7% of its binding). Cells about twice as large moved 10 barriers by 0.05 eV on average (1.5% of their mean, but 45% of the smallest), and their binding energies by up to 7%, though the cases that depend most on the k-mesh weren't among them. In 4 cases VASP, on the same structures, differed by up to 0.02 eV in the barrier (at most 8%) and up to 0.13 eV in the binding energy (29% of that one)."], "members": [{"member": "graphene", "r²SCAN+rVV10": 6.0, "HSE06+rVV10": 5.96, "rev-vdW-DF2": 6.81, "RPBE": 6.23}, {"member": "monolayer h-BN", "r²SCAN+rVV10": 4.61, "HSE06+rVV10": 4.39, "rev-vdW-DF2": 4.6, "RPBE": 4.15}], "agreement": {"margin": 0.1, "all methods": {"on_each_member's_sign": {"agree": 2, "disagree": 0}, "on_each_pair's_order": {"agree": 1, "disagree": 0}}, "HSE06+rVV10 against r²SCAN+rVV10": {"on_each_member's_sign": {"agree": 2, "disagree": 0}, "on_each_pair's_order": {"agree": 1, "disagree": 0}, "mean_difference": -0.13, "mean_absolute_difference_as_percent_of_the_mean_size": 2.5, "mean_absolute_difference_in_changes_between_members_as_percent_of_their_mean_size": 12.9}, "rev-vdW-DF2 against r²SCAN+rVV10": {"on_each_member's_sign": {"agree": 2, "disagree": 0}, "on_each_pair's_order": {"agree": 1, "disagree": 0}, "mean_difference": 0.4, "mean_absolute_difference_as_percent_of_the_mean_size": 7.7, "mean_absolute_difference_in_changes_between_members_as_percent_of_their_mean_size": 59.0}, "RPBE against r²SCAN+rVV10": {"on_each_member's_sign": {"agree": 2, "disagree": 0}, "on_each_pair's_order": {"agree": 1, "disagree": 0}, "mean_difference": -0.115, "mean_absolute_difference_as_percent_of_the_mean_size": 6.5, "mean_absolute_difference_in_changes_between_members_as_percent_of_their_mean_size": 49.6}}}]}